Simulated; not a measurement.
{"formula": "Cu2MoSe4", "space_group": "I-42m", "property": "second-order optical susceptibility", "method": {"name": "r²SCAN perturbation theory to third order, for the electrons at low frequency with the ions held, on the structure from r²SCAN+rVV10", "program": "The DFT code, with our own scripts for the figures over directions", "known_error": "In our tests on CdTe, ZnGeP₂, GaAs and ZnO, whose gaps in r²SCAN are under 1.5 eV, the largest entries were 1.2, 1.2, 1.35 and 3.2 times those measured with infrared light (ZnO's by Zu et al., arXiv:2304.14532), and a smaller entry was far rougher."}, "notes": ["The response has local fields but no excitons, and keeps r²SCAN's own gap, which is about 1.0 eV on its k-mesh, though a mesh can miss the band edges.", "d is half of χ⁽²⁾, in Voigt's notation with x, y and z along a, b and c. Symmetry, and Kleinman's at low frequency, gives the entries that aren't listed, and all change sign in the inverted crystal.", "A powder's d is Kurtz and Perry's root mean square over orientations, which ignores phase matching. The largest d is a size, without its sign.", "Copper's filled 3d levels lie too high in r²SCAN, which often makes the gap far too narrow, so the electrons' response may be several times too large.", "A direction in square brackets is a lattice vector's.", "The remaining notes are on the crystal's structure and ground state.", "r²SCAN+rVV10 puts Cu's and Ag's filled d levels too high, so such a compound's gap is typically 0.6 to 1.1 eV too narrow, and can close."], "values": {"powder_d_pm_per_V": 61.1, "largest_d_with_pump_and_harmonic_polarised_alike_pm_per_V": 83.5, "light_polarised_for_that_d": "along [221]", "d_pm_per_V": {"d14": 72.3}, "refractive_indices_for_light_polarised": {"across c": 2.994, "along c": 2.596}, "miller_ratio_pm_per_V": 0.162}, "structure": {"cell": {"a": 5.502, "c": 10.731}, "sites": [["Cu", "4c", 0, 0.5, 0], ["Mo", "2a", 0, 0, 0], ["Se", "8i", 0.2442, 0.2442, 0.1309]], "relaxed_in": "r²SCAN+rVV10", "starting_structure": "a calculated one, made by putting other elements into a structure from the Materials Project or the Crystallography Open Database and relaxing it with the learned potential PET-OMat"}, "ground_state": {"method": "r²SCAN+rVV10", "program": "dft", "energy_above_hull_meV_per_atom": 37, "magnetic_order": "none"}, "notes_on_the_results": {"notes": ["Miller's ratio is the powder's d over the cube of the mean linear susceptibility. The run bounds its own numerical error at 0.04 pm/V in an entry of d."]}, "run_times": {"this_property": ["r²SCAN DFPT Raman tensors and χ⁽²⁾ with their ground state (7 atoms, 4×4×4 k-mesh, 7×7×7 k-mesh for the density and further k-points of its own for the field's response): 62 s on 16 vCPUs (AMD EPYC)."]}}